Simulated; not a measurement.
{"film": "amorphous In–Ga–Zn oxide (In:Ga:Zn = 5:1:6)", "defect": "one added H", "method": "Plane-wave PAW DFT in VASP 6.6.1, with the potentials In_d, Ga_d_GW, Zn, O and H, at 450 eV, in a periodic amorphous cell of about 72 metal atoms, made self-consistent at the one k-point (¼, ¼, ¼). Each run begins with a rough one in PBEsol, which in a charged cell gives a BRMIX warning, as it starts from neutral atoms. Every run is a single point at a structure that r²SCAN relaxed in our DFT code, in a cell that a learned potential had quenched. A defect's structure is a minimum from a search about one site. It needn't be the lowest there, nor its charge the stable one. The cell has one defect for about 100 O, and a uniform background cancels any charge. Its O are matched to the perfect film's by the least movement, which also names any vacant site, and a distance from the defect is from the nearest of that site and its H. r²SCAN and LAK are meta-GGAs, and HSE06 is a screened hybrid. A quadrupole coupling, as NMR sees it, is C_Q = eQV_zz/h, where V_zz is the largest principal value in size of the electric field gradient at the nucleus, with the atoms at rest and no spin. η is that tensor's asymmetry, from 0 to 1, and near 1 the sign of C_Q means little. Q is 2.85783 for ²H, −25.58 for ¹⁷O, 772 for ¹¹⁵In, 107 for ⁷¹Ga and 122 for ⁶⁷Zn, in mb (Pyykkö, Mol. Phys. 116, 1328, 2018), the last good to 8%. The cores are frozen, so their polarisation is left out. The atoms described are any H, any hydroxyl's O, the nearest metal to any H on metal and, where electrons are trapped, the nearby metal or pair of metals whose spheres gain most s electrons in r²SCAN. Beside an H, those must also match the metals that hold the electrons in our DFT code. If that leaves no O or no metal, the most changed one is added, which is that within 4 Å whose 1s level the defect moves most, up or down. In, Ga and Zn count as bonded to O within 2.65, 2.35 and 2.5 Å, and to H within 2.45, 2.2 and 2.25, and H to O within 1.3.", "film's_making": "The film is modelled by 7 cubic, periodic and stoichiometric cells of 162 atoms, with no surface and no hydrogen of their own. A learned potential cooled each from a melt, at 10 K/ps from 1,900 to 700 K, at no pressure. 1 more of this film's cells was dropped for beginning to crystallise. r²SCAN relaxed the cells to zero pressure, though a cube keeps a shear stress of about 1 GPa, and aged them: it put a vacancy (neutral, and +2) or a proton at each O, or a hydride beside each metal atom, relaxed, undid that and relaxed again, and kept any form that was over 0.04 eV lower with no O–O or metal–metal bond. A wider search can still find lower ones. A sputtered or ALD film isn't made so, and its structure may differ.", "known_errors": "Against PySCF's r²SCAN with all electrons in 11 small molecules, the gradients at In, Ga and Zn were on average 10 to 12% too small with the usual potentials, and 2 to 4% with semicore ones, which free the next s and p shells. With either they were about 4% too small at O, and 3% too large at H. In four cells of amorphous InGaZnO₄, semicore potentials raised In's by 10%, Ga's by 9% and Zn's by 4%. No value here is corrected for that. In five defects' cells with the usual potentials, a cutoff of 600 eV or four k-points moved an element's in r²SCAN by under 1% on average. No larger cell was tried, and no second code has repeated a film.", "lab_check": "Against seven measured couplings of Zn, Ga and O in crystalline oxides and hydroxides, r²SCAN's median miss was 20%, which misses our bar of 15%, LAK's 20% and HSE06's 18%. r²SCAN's were 20 to 26% too small at three Ga, 43% at the one Zn, and up to 17% too large at three O. With semicore potentials, which we tried afterwards, its median miss was 18%. We found none at In or H, or in a film.", "series": "Quadrupole couplings: added H atoms in amorphous In–Ga–Zn oxide (In:Ga:Zn = 5:1:6)", "cell": {"name": "cell 6, site 130", "atoms_with_no_defect": "In30 Ga6 Zn36 O90", "side_Å": 12.75, "film's_density_g/cm³": 6.14}, "charge": "−1", "hydrogen_is": "a hydroxyl", "atoms_within_4_Å_of_the_defect_or_described_below,_by_their_numbers_in_this_cell,_xyz_in_Å": "H 162: 0.00 0.00 0.00; O 160: -0.83 0.46 0.21; Zn 39: 2.17 0.62 0.10; Zn 56: -1.67 -0.94 1.44; Zn 47: -1.57 1.08 -1.54; In 15: 1.54 -1.55 1.24; O 103: 1.40 1.60 -1.39; O 130: -0.02 -0.74 2.61; Zn 68: -0.04 1.20 2.48; O 109: -0.99 -0.64 -2.57; O 126: -1.34 -2.49 0.35; O 78: 1.46 1.98 1.45; Zn 43: 0.68 0.40 -2.79; Zn 60: -0.98 -2.33 -1.57; In 2: 0.53 3.15 -0.03; O 150: -1.51 2.54 2.04; O 97: -1.33 3.18 -1.00; O 117: -3.30 1.25 -0.72; O 112: 0.75 -3.08 -2.00; In 11: 2.72 -2.08 -1.89", "about_this_form": ["In r²SCAN this form's highest filled level lies over the conduction edge or within 0.3 eV of it, so in a larger cell the band may take its electrons.", "Its H is bonded as at charge +1, and metals nearby trap the two further electrons. Except in Ga-rich films with no In, such forms nearly always lie over their site's form at +1 in HSE06, even with the Fermi level at the conduction edge."], "nuclei": [{"nucleus": "²H of atom 162", "is": "a hydroxyl's H", "neighbours_(and_how_many_O_each_metal_has)": "nearest O at 0.969 and 2.54 Å; its O has Zn at 1.99 Å (5 O), Zn at 2.05 Å (4 O)", "C_Q_MHz": {"r²SCAN": 0.288, "LAK": 0.286, "HSE06": 0.29}, "η": {"r²SCAN": 0.05, "LAK": 0.05, "HSE06": 0.04}}, {"nucleus": "¹⁷O of atom 160", "is": "a hydroxyl's O", "neighbours_(and_how_many_O_each_metal_has)": "Zn at 1.99 Å (5 O), Zn at 2.05 Å (4 O); H at 0.969 Å", "from_the_defect_Å": 0.97, "in_the_perfect_film": "Zn at 1.94 Å (4 O), Zn at 2.06 Å (4 O), In at 2.09 Å (5 O), In at 2.15 Å (6 O)", "moved_from_there_Å": 2.82, "in_the_perfect_film_in_r²SCAN": {"C_Q_MHz": -3.27, "η": 0.38}, "C_Q_MHz": {"r²SCAN": -6.39, "LAK": -6.73, "HSE06": -6.38}, "η": {"r²SCAN": 0.63, "LAK": 0.56, "HSE06": 0.65}}, {"nucleus": "¹¹⁵In of atom 15", "is": "a metal with a share of the trapped electrons", "neighbours": "O at 2.14, 2.19, 2.23 and 2.35 Å; nearest metal Zn at 2.53 Å", "from_the_defect_Å": 2.51, "in_the_perfect_film": "O at 2.09, 2.09, 2.11, 2.13 and 2.29 Å; nearest metal Zn at 2.99 Å", "moved_from_there_Å": 0.2, "s_electrons_gained_in_r²SCAN": 0.15, "in_the_perfect_film_in_r²SCAN": {"C_Q_MHz": 207, "η": 0.51}, "C_Q_MHz": {"r²SCAN": -370, "LAK": -383, "HSE06": -395}, "η": {"r²SCAN": 0.72, "LAK": 0.68, "HSE06": 0.72}}, {"nucleus": "⁶⁷Zn of atom 39", "is": "a metal with a share of the trapped electrons", "neighbours": "O at 1.90, 1.94 and 2.04 Å; nearest metal In at 2.53 Å", "from_the_defect_Å": 2.26, "in_the_perfect_film": "O at 1.88, 1.94, 1.96 and 2.02 Å; nearest metal Zn at 2.80 Å", "moved_from_there_Å": 0.34, "s_electrons_gained_in_r²SCAN": 0.06, "in_the_perfect_film_in_r²SCAN": {"C_Q_MHz": 24.5, "η": 0.42}, "C_Q_MHz": {"r²SCAN": 16.5, "LAK": 17.1, "HSE06": 17.2}, "η": {"r²SCAN": 0.57, "LAK": 0.46, "HSE06": 0.45}}], "other_atoms_within_4_Å": {"columns": "the atom (and its neighbours), its distance from the defect in Å, C_Q in MHz in the perfect film in r²SCAN, the same here in r²SCAN, LAK and HSE06, and η here in r²SCAN", "rows": ["Zn 56 (4 O) 2.40 28.1 16.0 16.4 16.5 0.73", "Zn 47 (5 O, was 4 O) 2.44 40.2 -13.8 -14.1 -14.4 0.52", "O 103 (InZn3) 2.54 2.78 -1.75 -1.68 -1.86 0.51", "O 130 (InZn3, was InZn2) 2.71 -3.18 -2.47 -2.43 -2.59 0.38", "Zn 68 (4 O) 2.76 -12.9 -14.7 -15.0 -15.2 0.47", "O 109 (Zn4) 2.83 -2.47 -1.92 -1.80 -2.00 0.92", "O 126 (InZn3) 2.85 1.13 -1.09 -1.03 -1.14 0.70", "O 78 (InZn3) 2.86 2.51 2.44 2.27 2.51 0.40", "Zn 43 (4 O) 2.90 20.6 28.4 29.1 28.6 0.27", "Zn 60 (4 O) 2.97 19.1 20.0 20.3 20.3 0.48", "In 2 (5 O) 3.20 176 206 204 216 0.53", "O 150 (In2Zn2) 3.59 -2.69 -2.66 -2.47 -2.82 0.95", "O 97 (In2Zn2) 3.59 -1.94 2.65 2.56 2.76 0.52", "O 117 (InZn3) 3.60 -1.73 1.85 1.82 1.87 0.86", "O 112 (InGaZn2) 3.75 -1.51 -1.62 -1.55 -1.72 0.83", "In 11 (5 O, was 6 O) 3.91 -199 153 150 161 0.93"]}, "run_times": ["r²SCAN ground state, with core levels and field gradients, in VASP, 2 runs (162 to 163 atoms): 571 to 634 s each on 16 vCPUs (AMD EPYC, Intel Xeon).", "LAK ground state, with core levels and field gradients, in VASP (163 atoms): 739 s on 16 vCPUs (AMD EPYC).", "HSE06 ground state, with core levels and field gradients, in VASP (163 atoms): 2,946 s on 16 vCPUs (Intel Xeon)."]}